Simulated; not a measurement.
{"formula": "Ba8Bi3PBr4", "space_group": "R-3m", "property": "Bader charges", "method": {"name": "r²SCAN+rVV10, with Bader's analysis of the density", "program": "our DFT code", "known_error": "In our tests on over 100 crystals, our DFT code's and VASP's mean charges of an element differed by 0.01 e in the median, and by about 0.3 e at most, in perchlorates, where our DFT code's match a calculation with all the electrons."}, "notes": ["A Bader charge is not an oxidation state: in a salt it's usually smaller, and in an alloy it also counts how the atoms share the space.", "Our own script averages the atoms' charges, and gives any maximum of the density on a bond between two like atoms of a non-metal or metalloid to those atoms.", "The values leave out spin–orbit coupling.", "The remaining notes are on the crystal's structure and ground state.", "The ground state's two gaps alone don't show whether spin–orbit coupling has inverted the bands.", "Without spin–orbit coupling, the gap in r²SCAN+rVV10 of a compound of Pb, Bi or Po can be far wider than the real one, as it is in PbTe and Bi₂Te₃.", "With spin–orbit coupling a gap in r²SCAN+rVV10 is usually too narrow, unless the bands are inverted, so it needn't be nearer the real one than the gap without."], "structure": {"cell": {"a": 9.923, "c": 23.128}, "sites": [["Ba", "6c", 0, 0, 0.2464], ["Ba", "18h", 0.1593, 0.8407, 0.5768], ["Bi", "9d", 0.5, 0, 0.5], ["P", "3b", 0, 0, 0.5], ["Br", "3a", 0, 0, 0], ["Br", "9e", 0.5, 0, 0]], "relaxed_in": "r²SCAN+rVV10", "starting_structure": "a calculated one from the Alexandria database"}, "values": {"mean_charges_e": {"Ba": 1.35, "Bi": -1.78, "P": -1.93, "Br": -0.87}, "mean_basin_volumes_Å3": {"Ba": 31.3, "Bi": 59.7, "P": 47.5, "Br": 45.1}}, "ground_state": {"method": "r²SCAN+rVV10", "program": "our DFT code", "energy_above_hull_meV_per_atom": 53, "magnetic_order": "none"}, "run_times": {"this_property": ["Our DFT code, r²SCAN+rVV10 single point with Bader charges (16 atoms, 4×4×4 k-mesh): 71 s on 4 vCPUs (Intel Xeon)."]}}